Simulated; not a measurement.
{"molecule": "Zr(SMe)4", "what": "How tetrakis(methanethiolato)zirconium ionises, takes up an electron and breaks into ions, in the gas", "formula": "C4H12S4Zr", "ligands": {"SMe": "methanethiolato"}, "about": "Each species is calculated as one molecule in vacuum, in its lowest form found. Molecules are chosen to fill series, and some have never been made.", "series": ["The ions of M(SMe)4, in the gas", "The ions of ZrX4, in the gas", "The ions of ZrCl₄₋ₙ(SMe)ₙ, in the gas", "The ions of Zr(NMe2)₄₋ₙ(SMe)ₙ, in the gas", "The ions of Zr(OMe)₄₋ₙ(SMe)ₙ, in the gas", "Ions by the loss of SMe from M(SMe)4, in the gas", "Ions by the loss of X from ZrX4, in the gas"], "method": {"program": "PySCF 2.15.1, with density fitting. Our own code converges most of its orbitals, by direct minimisation, moves the atoms, and does some of its sums in a faster order.", "structures": "Relaxed in ωB97X-D3(BJ) and def2-TZVP (def2-SVP on C and H past 12 atoms), with core potentials beyond Kr, and with diffuse s and p functions for an anion. Differences of its forces gave the harmonic vibrations. Hirshfeld's charges and spins rest on spherical, spin-restricted Hartree–Fock atoms in their ground configurations, with fractional fillings.", "search": "A neutral's shapes, conformers and spins were searched with the learned potential OrbMol-v2, and then with DFT. Each ion was relaxed in its likely spins, first in def2-SVP, from the neutral's structure, from forms that the potential proposed and, with up to 8 atoms, from stretched and bent ones. SMe⁺ also started with a hydrogen moved on to the radical's N, O or S. An ion is given in the lowest form that any start reached, even if its bonds changed. Other isomers weren't searched for, and may lie lower. For Zr(SMe)4⁺ and Zr(SMe)3⁻, a low form with other bonds that the search had passed over was then tried in ωB97M-V. Whatever its spin, such a further form is given only if, with the shared terms, it's over 0.05 eV below the first in ωB97M-V, and below it in another functional too.", "energies": "Differences of single points on those structures, with all electrons and scalar relativity (X2C), in x2c-TZVPPall with diffuse s, p and d functions (on H, x2c-TZVPall with a diffuse s). Each electronic state is the lowest found in ωB97X-D3(BJ), and the other methods start from it. Open shells are unrestricted, and so is a singlet where that was found to lower it. The main method is ωB97M-V, whose VV10 term is added after convergence, and B2GP-PLYP is a double hybrid. Each species has the spin that is lowest in ωB97M-V, unless all three other functionals put another lower. PBE0, and r²SCAN more so, tend to spread a hole or an extra electron too widely, which makes such ions too stable. An anion counts only if it holds its electron, in ωB97M-V and at its own structure, since the energy of one that doesn't depends on the basis.", "shared_terms": "Every method's value includes the same spin–orbit shift, from two-component X2C with Boettger's screening, in a split-valence basis, with 30% exact and 70% non-collinear Slater exchange, whose spin part is scaled where a transition metal's spin would otherwise change. In tests that scaling itself lowered a state by up to 0.14 eV (2% of an ionisation energy), and which states had it isn't recorded. The shift can also miss much of a degenerate level's lowering, which matters most in small radicals of heavy metals. Adiabatic values and thresholds are for 0 K, with the same unscaled zero-point energies. Vertical ones have none. An affinity is positive where the anion lies below the neutral.", "neutrals_whose_search_was_refined_in_PBE0-D3(BJ)_in_dft": ["Zr(SMe)4", "Zr(SMe)3", "SMe"]}, "checks_against_measurements": ["On 24 measured vertical ionisation energies of transition metals' compounds (d⁰ and d¹⁰ halides and oxides, metallocenes and two carbonyls), ωB97M-V is off by a mean of 0.22 eV (2.3%), which passes the limit of 5% that was set beforehand, as do its trends. It had no case like this one, so this counts as unchecked.", "On 23 measured adiabatic ionisation energies of transition metals' compounds (small oxides, carbonyls, Cp compounds and three monofluorides), ωB97M-V is off by a mean of 0.22 eV (2.9%), which passes the limit of 5% that was set beforehand, as do its trends. It had no case like this one, so this counts as unchecked.", "On 36 measured adiabatic electron affinities of transition metals' compounds (mostly oxides and carbonyls, with only two halides), ωB97M-V is off by a mean of 0.20 eV (9.8%), which passes the limit of 12% that was set beforehand, as do its trends. It had no case like this one, so this counts as unchecked.", "On 14 measured vertical detachment energies (two thirds of them of metal halides' closed-shell anions), ωB97M-V is off by a mean of 0.13 eV (2.7%), but that is too few to judge. It gave no value for 1 more. Its mean signed error is -2.0%, and its largest is 0.22 eV. Its differences between related molecules are 17% off, and 5 of the 5 that are clearly not zero have the right sign. The other methods' mean errors are PBE0-D3(BJ) 11.1% on 14, r²SCAN-D4 15.0% on 14, B2GP-PLYP-D3(BJ) 5.4% on 14, CCSD(T) 1.2% on 14.", "On 16 measured thresholds of dissociative ionisation (of halomethanes, three hydrides and three carbonyls), ωB97M-V is off by a mean of 0.25 eV (2.1%), which passes the limit of 3% that was set beforehand, as do its trends. It had no case like this one, so this counts as unchecked.", "Vertical affinities and the other thresholds have no check of their own."], "check_of_the_search": "120 of these molecules, of up to 25 atoms, were drawn at random and calculated again from other starts, with twice the search. Of 63 main-group ones, 59 kept their ionisation energies and adiabatic affinity within 0.05 eV (about 0.5% of an ionisation energy), and in 1 a value changed by over 0.2 eV or only one search found the ion. Of 57 with a transition metal, 54 kept their ionisation energies and adiabatic affinity within 0.05 eV (about 0.5% of an ionisation energy), and in none a value changed by over 0.2 eV or only one search found the ion.", "check_in_a_second_code": "Psi4 1.11 repeated ωB97M-V's single points for 56 small molecules drawn at random, from its own first guess and with no search for the electronic state. Of 99 adiabatic ionisation energies and affinities, 88 agree within 0.02 eV (about 0.2% of an ionisation energy, or 1% of an affinity), and 9 differ by over 0.1 eV. In 8 of those Psi4's total energies are the higher, as they would be if it stopped in a higher state. The median difference is 0.3 meV. ", "ionisation": {"vertical_ionisation_energy": {"eV": {"ωB97M-V": 8.83, "PBE0-D3(BJ)": 8.39, "r²SCAN-D4": 8.12, "B2GP-PLYP-D3(BJ)": 8.62}, "agreement": "They agree on its sign, and span 0.71 eV (8% of ωB97M-V's).", "of_which_eV": {"spin–orbit": -0.01}}, "adiabatic_ionisation_energy": {"eV": {"ωB97M-V": 8.13, "PBE0-D3(BJ)": 7.88, "r²SCAN-D4": 7.85, "B2GP-PLYP-D3(BJ)": 8.04}, "agreement": "They agree on its sign, and span 0.28 eV (3% of ωB97M-V's).", "of_which_eV": {"zero-point": 0.01, "spin–orbit": 0.0}}, "the_ion's_relaxation_from_the_neutral's_structure_in_ωB97M-V_eV": -0.71, "the_orbital_that_is_emptied_in_ωB97M-V": {"percent_on": {"S 3p": 90, "H 1s": 5}, "rms_radius_Å": 2.4, "without_that_electron_it_is_a": "doublet"}}, "attachment": {"vertical_electron_affinity": {"eV": {"ωB97M-V": 0.8, "PBE0-D3(BJ)": 0.75, "r²SCAN-D4": 0.68, "B2GP-PLYP-D3(BJ)": 0.6}, "agreement": "They agree on its sign, and span 0.20 eV (25% of ωB97M-V's).", "of_which_eV": {"spin–orbit": 0.0}}, "adiabatic_electron_affinity": {"eV": {"ωB97M-V": 1.36, "PBE0-D3(BJ)": 1.28, "r²SCAN-D4": 1.23, "B2GP-PLYP-D3(BJ)": 1.14}, "agreement": "They agree on its sign, and span 0.22 eV (16% of ωB97M-V's).", "of_which_eV": {"zero-point": 0.06, "spin–orbit": 0.0}}, "anion's_vertical_detachment_energy": {"eV": {"ωB97M-V": 1.6, "PBE0-D3(BJ)": 1.52, "r²SCAN-D4": 1.43, "B2GP-PLYP-D3(BJ)": 1.38}, "agreement": "They agree on its sign, and span 0.22 eV (14% of ωB97M-V's).", "of_which_eV": {"spin–orbit": 0.0}}, "the_ion's_relaxation_from_the_neutral's_structure_in_ωB97M-V_eV": -0.5, "the_extra_electron's_orbital_in_the_relaxed_anion_in_ωB97M-V": {"percent_on": {"Zr 4d": 80, "S 3p": 4, "beyond the free atoms' filled and partly filled shells": 6}, "rms_radius_Å": 1.9, "without_that_electron_it_is_a": "singlet"}}, "breaking": {"a_threshold_is": "The least energy that an electron has to bring, for two parts at rest in their lowest forms. An ion can appear later than that, since no barrier or rate of breaking is calculated, and attachment happens only at the molecule's resonances, which aren't calculated either. A negative threshold means that the step gives out energy. To break a bond into neutrals or an ion pair, an electron usually has to excite the molecule first, which can take several eV more than the energy given. Only the breaks that are listed were calculated, and another, such as one within a ligand or the loss of H2 or HX, may need less.", "breaks": [{"parts": [{"species": "Zr(SMe)3", "name": "tris(methanethiolato)zirconium", "spins": {"Zr(SMe)3": "doublet", "Zr(SMe)3⁺": "singlet", "Zr(SMe)3⁻": "triplet"}, "in_ωB97M-V_eV": {"adiabatic ionisation energy, to Zr(SMe)3⁺ (rearranged)": 6.3, "adiabatic electron affinity": 0.99}, "notes": ["Zr(SMe)3⁺ has 2 new Zr–H contacts at a bonding distance (2.16, 2.26 Å) and 1 new Zr–C contact at a bonding distance (2.60 Å).", "In the search's def2-SVP, the lowest form with the neutral's bonds is a singlet 0.1 eV higher, which may not be a minimum."]}, {"species": "SMe", "name": "methanethiyl radical", "spins": {"SMe": "doublet", "SMe⁺": "singlet", "SMe⁻": "singlet"}, "in_ωB97M-V_eV": {"adiabatic ionisation energy, to SMe⁺ (rearranged)": 7.86, "adiabatic electron affinity": 1.8}, "notes": ["SMe⁺ has 1 stretched or broken C–H bond (2.25 Å) and 1 new S–H contact at a bonding distance (1.35 Å).", "In the search's def2-SVP, the lowest form with the neutral's bonds is a triplet 1.2 eV higher, which may not be a minimum."]}], "thresholds": [{"bond dissociation energy at 0 K": "Zr(SMe)4 → Zr(SMe)3 + SMe", "eV": {"ωB97M-V": 3.64, "PBE0-D3(BJ)": 3.62, "r²SCAN-D4": 3.57, "B2GP-PLYP-D3(BJ)": 3.82}, "agreement": "They agree on its sign, and span 0.25 eV (7% of ωB97M-V's).", "of_which_eV": {"zero-point": -0.11, "spin–orbit": -0.01}}, {"dissociative ionisation": "e⁻ + Zr(SMe)4 → Zr(SMe)3⁺ (rearranged) + SMe + 2 e⁻", "eV": {"ωB97M-V": 9.94, "PBE0-D3(BJ)": 9.85, "r²SCAN-D4": 9.82, "B2GP-PLYP-D3(BJ)": 10.0}, "agreement": "They agree on its sign, and span 0.18 eV (2% of ωB97M-V's).", "of_which_eV": {"zero-point": -0.08, "spin–orbit": -0.01}, "dissociation_energy_of_Zr(SMe)4⁺_into_these_in_ωB97M-V_eV": 1.81}, {"dissociative ionisation": "e⁻ + Zr(SMe)4 → Zr(SMe)3 + SMe⁺ (rearranged) + 2 e⁻", "eV": {"ωB97M-V": 11.5, "PBE0-D3(BJ)": 11.63, "r²SCAN-D4": 11.55, "B2GP-PLYP-D3(BJ)": 11.72}, "agreement": "They agree on its sign, and span 0.22 eV (2% of ωB97M-V's).", "of_which_eV": {"zero-point": -0.12, "spin–orbit": 0.0}, "dissociation_energy_of_Zr(SMe)4⁺_into_these_in_ωB97M-V_eV": 3.37}, {"dissociative attachment": "e⁻ + Zr(SMe)4 → Zr(SMe)3⁻ + SMe", "eV": {"ωB97M-V": 2.64, "PBE0-D3(BJ)": 2.63, "r²SCAN-D4": 2.6, "B2GP-PLYP-D3(BJ)": 2.94}, "agreement": "They agree on its sign, and span 0.34 eV (13% of ωB97M-V's).", "of_which_eV": {"zero-point": -0.14, "spin–orbit": -0.01}, "dissociation_energy_of_Zr(SMe)4⁻_into_these_in_ωB97M-V_eV": 4.0}, {"dissociative attachment": "e⁻ + Zr(SMe)4 → Zr(SMe)3 + SMe⁻", "eV": {"ωB97M-V": 1.84, "PBE0-D3(BJ)": 1.93, "r²SCAN-D4": 1.87, "B2GP-PLYP-D3(BJ)": 2.09}, "agreement": "They agree on its sign, and span 0.25 eV (14% of ωB97M-V's).", "of_which_eV": {"zero-point": -0.1, "spin–orbit": 0.0}, "dissociation_energy_of_Zr(SMe)4⁻_into_these_in_ωB97M-V_eV": 3.2}, {"ion pair": "e⁻ + Zr(SMe)4 → Zr(SMe)3⁺ (rearranged) + SMe⁻ + e⁻", "eV": {"ωB97M-V": 8.14, "PBE0-D3(BJ)": 8.16, "r²SCAN-D4": 8.12, "B2GP-PLYP-D3(BJ)": 8.28}, "agreement": "They agree on its sign, and span 0.16 eV (2% of ωB97M-V's).", "of_which_eV": {"zero-point": -0.07, "spin–orbit": 0.0}}]}], "notes": ["In ωB97M-V the lowest dissociative ionisation here is e⁻ + Zr(SMe)4 → Zr(SMe)3⁺ (rearranged) + SMe + 2 e⁻, at 9.94 eV. It's the lowest in the other methods too.", "In ωB97M-V the lowest dissociative attachment here is e⁻ + Zr(SMe)4 → Zr(SMe)3 + SMe⁻, at 1.84 eV. It's the lowest in the other methods too."]}, "structures": [{"species": "Zr(SMe)4", "spin": "singlet", "in_ωB97X-D3(BJ)": {"parts": [{"part": "Zr", "count": 1, "Hirshfeld_charge_e": 0.42}, {"part": "SMe", "count": 4, "distances_Å": {"Zr–S": 2.404}, "Hirshfeld_charge_e": -0.1}], "angles_degrees": {"S–Zr–S": [108, 109, 111]}, "zero_point_energy_eV": 4.277, "atoms_Å": "Zr 0.000 0.000 0.000; C -0.626 2.432 1.569; S 1.040 1.740 1.292; H -0.634 3.482 1.249; H -1.418 1.917 0.995; H -0.888 2.361 2.632; C -0.246 -1.607 2.494; S -1.594 -1.216 1.328; H -0.205 -2.694 2.637; H 0.751 -1.292 2.135; H -0.426 -1.107 3.455; C 2.469 -0.135 -1.662; S 1.709 -1.518 -0.745; H 2.389 -0.315 -2.741; H 3.524 -0.054 -1.370; H 2.000 0.842 -1.449; C -1.596 -0.688 -2.403; S -1.135 0.995 -1.872; H -1.317 -1.473 -1.675; H -2.686 -0.739 -2.523; H -1.101 -0.928 -3.353"}}, {"species": "Zr(SMe)4⁺", "spin": "doublet", "⟨S²⟩_in_ωB97M-V": 0.76, "starts_relaxed": {"by the learned potential": 34, "by DFT": 3}, "in_ωB97X-D3(BJ)": {"parts": [{"part": "Zr", "count": 1, "Hirshfeld_charge_e": 0.52, "Hirshfeld_spin": 0.0}, {"part": "SMe", "count": 1, "distances_Å": {"Zr–S": 2.47}, "Hirshfeld_charge_e": 0.18, "Hirshfeld_spin": 0.52}, {"part": "SMe", "count": 1, "distances_Å": {"Zr–S": 2.489}, "Hirshfeld_charge_e": 0.14, "Hirshfeld_spin": 0.48}, {"part": "SMe", "count": 1, "distances_Å": {"Zr–S": 2.348}, "Hirshfeld_charge_e": 0.09, "Hirshfeld_spin": 0.0}, {"part": "SMe", "count": 1, "distances_Å": {"Zr–S": 2.366}, "Hirshfeld_charge_e": 0.07, "Hirshfeld_spin": 0.0}], "angles_degrees": {"S–Zr–S": [70, 108, 109, 112, 118, 127]}, "zero_point_energy_eV": 4.288, "atoms_Å": "Zr 0.000 0.000 0.000; C -0.161 2.664 2.019; S 0.893 1.193 1.970; H -0.100 3.089 3.028; H 0.205 3.389 1.280; H -1.207 2.410 1.801; C -0.098 -1.943 2.788; S -1.215 -0.723 2.049; H -0.585 -2.924 2.701; H 0.878 -1.971 2.289; H 0.027 -1.690 3.848; C 2.367 -0.075 -1.313; S 1.599 -1.588 -0.659; H 2.370 -0.080 -2.410; H 3.386 0.009 -0.916; H 1.864 0.880 -1.005; C -2.328 1.136 -0.871; S -0.734 1.576 -1.605; H -2.280 0.306 -0.113; H -2.784 1.988 -0.351; H -3.006 0.757 -1.647"}}, {"species": "Zr(SMe)4⁻", "spin": "doublet", "⟨S²⟩_in_ωB97M-V": 0.75, "starts_relaxed": {"by the learned potential": 34, "by DFT": 3}, "in_ωB97X-D3(BJ)": {"parts": [{"part": "Zr", "count": 1, "Hirshfeld_charge_e": 0.29, "Hirshfeld_spin": 0.72}, {"part": "SMe", "count": 1, "distances_Å": {"Zr–S": 2.474}, "Hirshfeld_charge_e": -0.28, "Hirshfeld_spin": 0.06}, {"part": "SMe", "count": 1, "distances_Å": {"Zr–S": 2.481}, "Hirshfeld_charge_e": -0.33, "Hirshfeld_spin": 0.04}, {"part": "SMe", "count": 1, "distances_Å": {"Zr–S": 2.457}, "Hirshfeld_charge_e": -0.33, "Hirshfeld_spin": 0.09}, {"part": "SMe", "count": 1, "distances_Å": {"Zr–S": 2.471}, "Hirshfeld_charge_e": -0.36, "Hirshfeld_spin": 0.1}], "angles_degrees": {"S–Zr–S": [100, 105, 110, 113, 115]}, "zero_point_energy_eV": 4.22, "atoms_Å": "Zr 0.000 0.000 0.000; C -0.534 2.666 0.817; S 1.171 2.124 0.487; H -0.783 3.548 0.209; H -1.310 1.908 0.560; H -0.674 2.898 1.882; C -1.975 -2.425 1.127; S -1.306 -0.916 1.900; H -2.441 -2.192 0.158; H -1.174 -3.160 0.960; H -2.735 -2.866 1.789; C 2.542 -2.106 0.819; S 1.518 -1.815 -0.662; H 3.088 -3.057 0.710; H 1.912 -2.166 1.720; H 3.276 -1.298 0.955; C -0.557 -0.738 -3.361; S -1.427 0.127 -2.014; H 0.400 -0.246 -3.586; H -0.351 -1.781 -3.084; H -1.181 -0.725 -4.269"}}], "run_times": ["ωB97X-D3(BJ) relaxations of a neutral species, with its vibrations, and its single points in four functionals and with spin–orbit coupling, and its ions at that structure, its Hartree–Fock orbitals and its dipole in small fields, in PySCF (21 atoms): 2,021 s on 16 vCPUs (AMD EPYC).", "search over the ions' shapes, conformers and spins, with the learned potential OrbMol-v2, 3 runs (5 to 21 atoms): 27 to 146 s each on 4 vCPUs (AMD EPYC).", "ωB97X-D3(BJ) relaxations of a cation, with its vibrations, and its single points in four functionals and with spin–orbit coupling, in PySCF (21 atoms): 1,860 s on 16 vCPUs (AMD EPYC).", "ωB97X-D3(BJ) relaxations of an anion, with its vibrations, and its single points in four functionals and with spin–orbit coupling, in PySCF (21 atoms): 2,403 s on 16 vCPUs (AMD EPYC).", "ωB97X-D3(BJ) relaxations of a cation, with its vibrations, and its single points in four functionals and with spin–orbit coupling, in PySCF, 2 runs (16 to 21 atoms): 1,227 to 1,548 s each on 8 vCPUs (AMD EPYC).", "ωB97X-D3(BJ) relaxations of a neutral species, with its vibrations, and its single points in four functionals and with spin–orbit coupling, and its ions at that structure, its Hartree–Fock orbitals and its dipole in small fields, in PySCF (16 atoms): 1,781 s on 8 vCPUs (AMD EPYC).", "ωB97X-D3(BJ) relaxations of an anion, with its vibrations, and its single points in four functionals and with spin–orbit coupling, in PySCF, 2 runs (16 atoms): 1,114 to 2,188 s each on 8 vCPUs (AMD EPYC, Intel Xeon).", "ωB97X-D3(BJ) relaxations of a neutral species, with its vibrations, and its single points in four functionals and with spin–orbit coupling, and its ions at that structure, its Hartree–Fock orbitals and its dipole in small fields, in PySCF (5 atoms): 114 s on 4 vCPUs (AMD EPYC).", "ωB97X-D3(BJ) relaxations of a cation, with its vibrations, and its single points in four functionals and with spin–orbit coupling, in PySCF (5 atoms): 112 s on 4 vCPUs (AMD EPYC).", "ωB97X-D3(BJ) relaxations of an anion, with its vibrations, and its single points in four functionals and with spin–orbit coupling, in PySCF (5 atoms): 72 s on 4 vCPUs (AMD EPYC)."]}